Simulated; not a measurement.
{"material": "amorphous SiO₂/largely crystalline HfO₂ with an oxide layer of 50% Ce and 50% Ti", "family": "dipole layers between amorphous silica and largely crystalline hafnia", "design": {"dopant": "Ti", "codopant": "Ce", "share": 50}, "added_cations_1e14_per_cm2": {"Ce": 3.63, "Ti": 3.63}, "method": "Learned potentials made this structure. NEP89 quenched the two films, and PET-MAD relaxed them, and then, with every mass set to 25 u, melted the middle of the stack at 5000 K, held it at 3200 K for 4.5 ps, cooled it to 1400 K in 9 ps and then to 100 K, and relaxed it. r²SCAN at 500 eV (PAW, Γ point, dipole correction) then relaxed it for up to 12 steps, towards 0.12 eV/Å. Atoms tagged 0 stayed where the potentials put them, and those tagged 2 moved as one body. The undoped stacks' and crystalline oxides' values were calculated beforehand in the DFT code, with the same PAW files. A threshold shift is the vacuum step of a blank, which is the same stack with a layer of HfO₂, less this stack's.", "check_against_measurements": "This method missed its check: for six elements, differences between mean shifts were 0.32 V off, where 0.25 was allowed and predicting no change gives 0.44. That supports a large change's direction, and not its size. The other quantities are unchecked. No measured shift was compared for Ce. Measured with Ti alone, in other stacks: about +0.25 V for 1 nm of its oxide (Maeng et al., Applied Physics Letters 96, 082905, 2010).", "limits": "There is no silicon channel, gate metal or fixed charge, and the layer was put at the interface by hand. The potentials have no explicit long-range electrostatics. PET-MAD's energies favour large dipoles more than r²SCAN's do, so it probably exaggerates differences between layers. The slab's free faces can set its gap. The melt's height is fixed by an assumed volume for each oxide, which the added thickness mostly repeats.", "note": "This is one small glass. Its step scatters from glass to glass by 0.6 to 1.2 V, depending on the layer, so only the mean of many is a prediction. A state's shares are as the DFT code divides it among the atoms, and another division would give other shares.", "zero_of_the_shifts": "The blank only adds HfO₂ to HfO₂, which should shift nothing, yet its vacuum step lies 0.26 ± 0.05 V from that of the stack with no layer, for an unknown cause. So the zero of these shifts is unsure by about that much, and those from the blank were mostly more negative than the measured ones.", "threshold_shift_of_all_cells_V": {"mean": -0.348, "standard_error": 0.055, "cells": 124, "mean_from_the_stack_with_no_layer": -0.085}, "r2SCAN": {"vacuum_step_hafnia_less_silica_eV": -1.795, "slab_gap_eV": 1.153, "highest_filled_state_shares": {"O": 0.93, "Si": 0.0, "Hf": 0.04, "Ti": 0.0, "Ce": 0.02}, "lowest_empty_state_shares": {"O": 0.03, "Si": 0.0, "Hf": 0.0, "Ti": 0.0, "Ce": 0.97}, "threshold_shift_V": 0.018, "largest_force_left_eV_per_angstrom": 0.104, "dopants": {"Ce": {"effective_coordination_number": 4.45, "oxygen_bond_angstrom": 2.215, "share_of_its_oxygens_on_Si": 0.71, "share_of_its_oxygens_on_Hf": 0.35}, "Ti": {"effective_coordination_number": 4.26, "oxygen_bond_angstrom": 1.872, "share_of_its_oxygens_on_Si": 0.35, "share_of_its_oxygens_on_Hf": 0.53}}, "Si_O_Si_bridges": 38, "oxygens_on_one_Si": 20, "O_O_bonds": 0}, "structure_from_the_learned_potentials": {"cell_angstrom": [10.5, 10.5, 30.0], "elements": "O O Si O Si Si Si O O O O Si O O O O O O O Si O Si O Si O Si Si O O Si O Si O O O O O Si O O Si O Si Si O O Si O O O O Si Si O O O Si O Si O O O O O O O O Si O Si Si O O O O O Hf O O Hf Hf Hf O O Hf O O O O O Hf O O Hf Hf Hf Hf O O O O O Hf O Hf O O O Hf O O O O O O O Hf Hf Hf Hf Hf O Hf Hf O O O O O O Hf O O Hf O O O Hf O O Hf O O O O O O O O Ti Ti Ce O O Ce O O Ti Ce O Ti O O Ce O O O O", "tags": "101011100100100101101010100100100100001110111010000001001110011101100010112121111111211222211212121111211221211222221111112121111111211112211111111111111111111111111111", "positions_angstrom": [[3.152, 1.38, 10.183], [4.858, 1.587, 7.808], [3.966, 8.221, 10.14], [4.294, 5.002, 6.887], [0.109, 4.492, 13.03], [5.874, 2.957, 11.606], [9.627, 10.362, 13.88], [9.667, 4.363, 6.291], [8.791, 8.791, 8.434], [9.939, 5.785, 12.247], [9.619, 6.216, 7.954], [8.195, 3.984, 6.912], [6.42, 3.968, 10.458], [8.882, 0.385, 5.34], [7.023, 5.058, 6.556], [0.896, 3.4, 12.097], [2.601, 3.229, 6.075], [8.721, 3.0, 16.308], [8.147, 5.888, 10.305], [2.325, 1.642, 6.176], [6.938, 10.031, 11.691], [7.65, 1.052, 6.186], [4.466, 7.454, 11.502], [9.894, 7.629, 8.691], [3.084, 1.222, 16.216], [5.708, 5.776, 7.143], [1.197, 8.036, 6.415], [9.263, 8.804, 14.24], [0.794, 8.129, 8.012], [0.125, 5.529, 6.861], [4.933, 9.544, 9.991], [8.999, 10.402, 8.44], [2.305, 1.253, 7.779], [6.455, 2.735, 15.626], [0.942, 1.291, 5.433], [7.701, 0.554, 7.738], [5.988, 5.991, 8.731], [3.509, 1.893, 8.686], [7.577, 6.081, 12.955], [5.698, 1.541, 10.816], [6.496, 6.483, 14.094], [0.524, 9.231, 5.562], [5.476, 10.491, 11.195], [2.483, 2.62, 15.592], [2.086, 6.154, 11.274], [8.339, 3.732, 8.509], [1.342, 7.588, 11.043], [3.242, 3.494, 8.695], [4.696, 9.592, 7.252], [5.389, 7.23, 6.482], [7.774, 2.646, 6.133], [4.857, 0.524, 6.55], [4.173, 8.086, 7.159], [8.541, 8.132, 11.524], [3.883, 7.493, 8.653], [3.593, 0.827, 5.567], [7.221, 4.896, 9.437], [0.686, 0.07, 14.301], [8.48, 9.749, 11.339], [1.544, 5.079, 7.521], [6.196, 0.616, 5.652], [2.404, 8.643, 10.404], [4.334, 3.421, 11.954], [10.479, 7.404, 10.174], [0.556, 6.672, 5.794], [8.932, 0.118, 10.019], [0.899, 8.246, 12.453], [10.387, 0.167, 5.92], [2.803, 8.039, 6.299], [2.924, 4.26, 7.29], [8.564, 6.52, 11.749], [10.269, 0.291, 7.53], [4.983, 2.85, 21.352], [8.361, 1.032, 21.878], [5.997, 4.604, 22.837], [4.36, 9.69, 17.877], [1.722, 6.35, 23.813], [4.921, 6.39, 21.376], [10.385, 3.682, 18.566], [1.558, 6.265, 19.997], [3.576, 1.102, 18.184], [6.394, 10.046, 18.21], [1.275, 5.236, 13.952], [8.345, 8.117, 21.83], [9.407, 1.101, 23.591], [7.874, 2.858, 20.158], [1.997, 8.758, 16.156], [5.995, 1.103, 22.844], [8.193, 2.851, 23.938], [3.052, 8.102, 23.775], [6.885, 6.356, 22.218], [7.007, 9.362, 16.527], [10.067, 6.64, 19.758], [1.722, 9.847, 23.817], [3.929, 8.101, 21.914], [6.886, 2.852, 22.219], [1.519, 3.029, 20.037], [8.191, 6.345, 23.934], [7.49, 6.185, 20.221], [10.048, 6.593, 15.741], [2.047, 5.874, 18.056], [1.724, 0.04, 18.232], [9.409, 4.602, 23.578], [9.933, 9.538, 19.794], [6.985, 2.9, 17.53], [3.048, 1.099, 23.764], [10.471, 2.843, 22.875], [7.401, 9.985, 20.123], [6.886, 9.853, 22.222], [8.39, 4.587, 21.882], [2.48, 6.355, 21.952], [8.191, 9.847, 23.944], [10.47, 6.349, 22.878], [10.469, 9.847, 22.886], [5.995, 8.103, 22.845], [0.682, 4.596, 24.651], [4.001, 4.614, 21.917], [4.004, 1.115, 21.963], [8.588, 8.251, 16.09], [9.014, 4.713, 19.881], [6.473, 6.366, 17.71], [7.904, 4.71, 18.036], [9.408, 8.102, 23.587], [8.476, 7.991, 19.714], [3.05, 4.603, 23.763], [2.343, 8.169, 20.126], [2.984, 1.064, 20.144], [2.434, 9.906, 21.971], [6.125, 8.017, 13.704], [5.326, 4.577, 17.96], [1.002, 0.081, 16.321], [4.91, 9.842, 21.367], [0.682, 1.102, 24.66], [8.861, 1.0, 19.872], [8.435, 7.269, 17.817], [7.1, 6.532, 15.638], [0.499, 4.566, 20.774], [1.721, 2.848, 23.811], [0.681, 8.096, 24.658], [5.509, 1.53, 18.27], [1.377, 10.0, 20.119], [3.065, 4.7, 20.029], [0.323, 1.407, 20.296], [2.49, 2.866, 21.932], [6.904, 2.837, 12.86], [7.957, 1.09, 18.092], [4.596, 6.948, 16.973], [3.16, 7.405, 13.873], [2.69, 2.952, 18.341], [3.424, 4.668, 17.866], [7.888, 2.642, 14.47], [3.474, 5.429, 12.705], [8.588, 0.963, 14.479], [9.865, 9.664, 16.736], [2.438, 1.828, 12.095], [3.022, 4.059, 16.138], [4.384, 10.299, 12.418], [4.484, 8.639, 13.379], [10.236, 4.332, 16.48], [9.484, 3.834, 14.033], [3.814, 8.522, 16.505], [4.422, 9.36, 15.073], [5.224, 5.507, 13.913], [0.903, 7.516, 14.39], [6.392, 8.071, 18.895], [0.913, 2.354, 16.018], [2.754, 2.567, 14.005], [9.54, 10.496, 12.291]]}, "structure_after_r2SCAN": {"cell_angstrom": [10.5, 10.5, 30.0], "elements": "O O Si O Si Si Si O O O O Si O O O O O O O Si O Si O Si O Si Si O O Si O Si O O O O O Si O O Si O Si Si O O Si O O O O Si Si O O O Si O Si O O O O O O O O Si O Si Si O O O O O Hf O O Hf Hf Hf O O Hf O O O O O Hf O O Hf Hf Hf Hf O O O O O Hf O Hf O O O Hf O O O O O O O Hf Hf Hf Hf Hf O Hf Hf O O O O O O Hf O O Hf O O O Hf O O Hf O O O O O O O O Ti Ti Ce O O Ce O O Ti Ce O Ti O O Ce O O O O", "tags": "101011100100100101101010100100100100001110111010000001001110011101100010112121111111211222211212121111211221211222221111112121111111211112211111111111111111111111111111", "positions_angstrom": [[3.147, 1.443, 10.214], [4.858, 1.587, 7.808], [3.939, 8.25, 10.135], [4.294, 5.002, 6.887], [0.084, 4.658, 13.086], [5.869, 3.051, 11.611], [9.616, 10.623, 13.884], [9.667, 4.363, 6.291], [8.791, 8.791, 8.434], [9.919, 5.85, 12.192], [9.619, 6.216, 7.954], [8.195, 3.984, 6.912], [6.458, 4.011, 10.462], [8.882, 0.385, 5.34], [7.023, 5.058, 6.556], [0.885, 3.516, 12.21], [2.601, 3.229, 6.075], [8.683, 3.299, 16.353], [8.1, 5.984, 10.318], [2.325, 1.642, 6.176], [6.892, 10.076, 11.62], [7.65, 1.052, 6.186], [4.444, 7.51, 11.517], [9.894, 7.629, 8.691], [3.111, 1.632, 16.208], [5.708, 5.776, 7.143], [1.197, 8.036, 6.415], [9.302, 9.061, 14.28], [0.794, 8.129, 8.012], [0.125, 5.529, 6.861], [4.853, 9.615, 9.995], [8.999, 10.402, 8.44], [2.305, 1.253, 7.779], [6.42, 3.03, 15.68], [0.942, 1.291, 5.433], [7.701, 0.554, 7.738], [5.988, 5.991, 8.731], [3.509, 1.893, 8.686], [7.615, 6.264, 13.023], [5.671, 1.629, 10.846], [6.535, 6.707, 14.148], [0.524, 9.231, 5.562], [5.43, 10.571, 11.174], [2.516, 3.033, 15.587], [2.067, 6.202, 11.35], [8.339, 3.732, 8.509], [1.311, 7.621, 11.066], [3.242, 3.494, 8.695], [4.696, 9.592, 7.252], [5.389, 7.23, 6.482], [7.774, 2.646, 6.133], [4.857, 0.524, 6.55], [4.173, 8.086, 7.159], [8.577, 8.241, 11.547], [3.883, 7.493, 8.653], [3.593, 0.827, 5.567], [7.238, 4.94, 9.431], [0.685, 0.39, 14.256], [8.456, 9.847, 11.34], [1.544, 5.079, 7.521], [6.196, 0.616, 5.652], [2.372, 8.648, 10.388], [4.328, 3.56, 11.926], [10.468, 7.41, 10.178], [0.556, 6.672, 5.794], [8.974, 0.152, 10.011], [0.86, 8.322, 12.456], [10.387, 0.167, 5.92], [2.803, 8.039, 6.299], [2.924, 4.26, 7.29], [8.557, 6.628, 11.749], [10.269, 0.291, 7.53], [4.894, 3.305, 21.371], [8.263, 1.495, 21.9], [5.898, 5.059, 22.85], [4.333, 10.115, 17.884], [1.623, 6.805, 23.826], [4.831, 6.849, 21.395], [10.341, 4.032, 18.618], [1.5, 6.704, 19.994], [3.541, 1.535, 18.195], [6.365, 10.464, 18.22], [1.189, 5.452, 14.034], [8.242, 8.544, 21.844], [9.308, 1.557, 23.604], [7.789, 3.296, 20.158], [2.006, 9.14, 16.149], [5.896, 1.558, 22.857], [8.094, 3.306, 23.951], [2.952, 8.557, 23.788], [6.786, 6.811, 22.231], [7.0, 9.736, 16.557], [10.006, 7.075, 19.806], [1.623, 10.302, 23.83], [3.826, 8.557, 21.931], [6.786, 3.308, 22.232], [1.466, 3.457, 20.026], [8.092, 6.801, 23.947], [7.402, 6.596, 20.192], [10.042, 6.918, 15.822], [1.983, 6.271, 18.063], [1.683, 0.467, 18.217], [9.31, 5.057, 23.592], [9.875, 9.977, 19.811], [6.95, 3.295, 17.583], [2.948, 1.555, 23.778], [10.371, 3.299, 22.888], [7.34, 10.431, 20.153], [6.786, 10.309, 22.235], [8.3, 5.042, 21.89], [2.387, 6.81, 21.966], [8.092, 10.303, 23.957], [10.37, 6.804, 22.891], [10.37, 10.303, 22.9], [5.896, 8.559, 22.858], [0.583, 5.052, 24.664], [3.909, 5.069, 21.942], [3.907, 1.574, 21.985], [8.575, 8.626, 16.137], [8.972, 5.141, 19.911], [6.472, 6.746, 17.809], [7.935, 5.11, 18.031], [9.308, 8.557, 23.6], [8.426, 8.433, 19.746], [2.95, 5.059, 23.776], [2.292, 8.61, 20.128], [2.918, 1.502, 20.144], [2.341, 10.354, 21.984], [6.132, 8.22, 13.703], [5.339, 4.95, 18.024], [1.009, 0.472, 16.289], [4.821, 10.297, 21.384], [0.583, 1.557, 24.673], [8.808, 1.435, 19.914], [8.418, 7.674, 17.862], [7.097, 6.849, 15.698], [0.454, 5.004, 20.787], [1.622, 3.304, 23.824], [0.582, 8.551, 24.672], [5.471, 1.948, 18.307], [1.322, 10.443, 20.111], [3.017, 5.146, 20.04], [0.274, 1.831, 20.34], [2.406, 3.313, 21.947], [6.853, 2.97, 12.899], [7.925, 1.483, 18.126], [4.553, 7.296, 17.095], [3.166, 7.595, 13.934], [2.672, 3.388, 18.35], [3.418, 5.11, 17.889], [7.84, 2.868, 14.514], [3.515, 5.631, 12.794], [8.583, 1.202, 14.534], [9.886, 10.039, 16.709], [2.512, 2.086, 12.128], [3.063, 4.46, 16.16], [4.353, 10.432, 12.42], [4.481, 8.836, 13.458], [10.148, 4.674, 16.502], [9.423, 4.044, 14.07], [3.802, 8.88, 16.586], [4.436, 9.62, 15.096], [5.276, 5.704, 13.991], [0.917, 7.771, 14.459], [6.378, 8.513, 18.922], [0.94, 2.749, 15.97], [2.856, 3.008, 14.004], [9.424, 10.692, 12.307]]}, "run_times": ["melt and quench of 2 cells with the learned potential PET-MAD, 64 runs (168 atoms): 2,435 to 5,540 s each on 4 vCPUs (AMD EPYC, Intel Xeon).", "r²SCAN relaxation, 128 runs (168 atoms): 388 to 6,854 s each on 16 vCPUs (AMD EPYC, Intel Xeon).", "HSE06 single point, 3 runs (168 atoms): 588 to 840 s each on 16 vCPUs (AMD EPYC)."]}